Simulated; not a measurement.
{"formula": "C10H8CdClN3O2", "space_group": "P-1", "property": "surface energy and band edges", "of": {"face": "(1 -2 1)", "termination": "2 H (out of CN2H5Cl), with C2H (out of C5O2NH2) at 0.25 Å, half a plane of C4H2 at 0.51 Å, C at 0.61 Å, C3NH (out of C5O2NH2) at 0.78 Å, N2H3Cl (out of CN2H5Cl) at 1.03 Å, CdC at 1.47 Å, CH2 (out of CN2H5Cl) at 3.00 Å, C2O2H (out of C5O2NH2) at 3.31 Å, half a plane of C4H2 at 3.55 Å, C at 3.65 Å, C3O2NH (out of C5O2NH2) at 3.80 Å, CN2H3Cl (out of CN2H5Cl) at 4.08 Å and CdC at 4.50 Å beneath it as cut"}, "method": {"name": "r²SCAN+rVV10 on a slab", "program": "dft"}, "notes": ["The cut isn't flat, but goes round some atoms.", "The cut breaks 2.2 Cd–Cl (2.65 Å) bonds per nm², for the two new faces together.", "The slab is bare and stoichiometric. A learned potential (PET-OMat) chose its cut and starting positions, from which r²SCAN+rVV10 relaxed it, with its middle held.", "The remaining notes are on the crystal's structure and ground state.", "The gap in r²SCAN+rVV10 is typically 20 to 30% too narrow, by our tests."], "caution": "Some of these results are doubtful; see the notes after them.", "values": {"surface_energy_J_per_m2": null, "ionisation_energy_eV": null, "electron_affinity_eV": null}, "structure": {"cell": {"a": 7.847, "b": 8.47, "c": 9.023, "alpha": 88.19, "beta": 75.82, "gamma": 70.32}, "sites": [["Cd", "2i", 0.0569, 0.303, 0.3754], ["C", "2i", 0.0629, 0.2761, 0.0224], ["C", "2i", 0.0916, 0.7772, 0.8968], ["C", "2i", 0.1116, 0.2773, 0.8635], ["C", "2i", 0.2139, 0.8344, 0.9524], ["C", "2i", 0.2431, 0.0111, 0.4802], ["C", "2i", 0.2633, 0.3249, 0.7933], ["C", "2i", 0.3024, 0.3692, 0.0404], ["C", "2i", 0.3309, 0.8672, 0.8231], ["C", "2i", 0.3527, 0.849, 0.5417], ["C", "2i", 0.362, 0.3708, 0.8827], ["O", "2i", 0.0968, 0.111, 0.5654], ["O", "2i", 0.3108, 0.0371, 0.344], ["N", "2i", 0.1328, 0.7751, 0.7437], ["N", "2i", 0.1569, 0.323, 0.1091], ["N", "2i", 0.2783, 0.829, 0.701], ["H", "2i", 0.0346, 0.2395, 0.7953], ["H", "2i", 0.2162, 0.8519, 0.0698], ["H", "2i", 0.3017, 0.3289, 0.6699], ["H", "2i", 0.3568, 0.7424, 0.4741], ["H", "2i", 0.3715, 0.4067, 0.1164], ["H", "2i", 0.4458, 0.9143, 0.8064], ["H", "2i", 0.4816, 0.4081, 0.831], ["H", "2i", 0.4956, 0.8457, 0.5284], ["Cl", "2i", 0.2373, 0.4932, 0.424]], "relaxed_in": "r²SCAN+rVV10", "starting_structure": "a measured one from the Crystallography Open Database", "slab": {"atoms": 200, "thickness_A": 12.2, "surface_cell": {"a": 10.41, "b": 17.29, "gamma": 90.0}}}, "ground_state": {"method": "r²SCAN+rVV10", "program": "dft", "energy_above_hull_meV_per_atom": 212, "magnetic_order": "none"}, "notes_on_the_results": {"notes": ["More than 3.5 Å below the face, neighbouring atoms move 1.2 Å against each other as the slab relaxes, so it may no longer be a piece of this crystal. So its figures are unreliable, and none is given as a value."], "on_the_method": {"known_error": "None applies, since it gives no value."}}, "run_times": {"this_property": ["The learned potential PET-OMat, first guess at the structure, which DFT may not use (50 atoms): 16 s on 4 vCPUs (Intel Xeon).", "The learned potential PET-OMat, screening and relaxations of candidate slabs, 5 runs: from 14 s (at most 128 atoms) to 20 min (at most 200 atoms, 6 faces) on 16 vCPUs (AMD EPYC), summing to 50 min.", "r²SCAN+rVV10 relaxation in a fixed cell, 5 runs (cell with vacuum): from 55 s (100 atoms, 4 k-points, 10 steps) to 4.9 min (200 atoms, 2 k-points, 17 steps) on 16 vCPUs, summing to 9.6 min.", "r²SCAN+rVV10 single point, 10 runs: from 11 s (50 atoms, 32 k-points) to 69 s (150 atoms, 9 k-points, cell with vacuum) on 16 vCPUs, summing to 4.8 min.", "r²SCAN+rVV10 single point with band energies, 4 runs: from 7 s (50 atoms, 12 k-points, bands at 1 k-point) to 92 s (150 atoms, 9 k-points, bands at 17 k-points, cell with vacuum) on 16 vCPUs, summing to 2.9 min.", "HSE06 single point with band energies (50 atoms, 12 k-points, bands at 3 k-points): 44 s on 16 vCPUs (Intel Xeon).", "HSE06 single point, 2 runs (100 atoms, 4 k-points, cell with vacuum): 63 to 69 s each on 16 vCPUs (AMD EPYC).", "Together these used 19 vCPU-hours.", "These runs were for 3 cuts of its faces together."]}}